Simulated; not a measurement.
{"formula": "LaZn2GaGe", "space_group": "Imm2", "property": "orbital make-up of the electronic states", "method": {"name": "r²SCAN, with Löwdin's projections of the states", "program": "our DFT code", "known_error": "In our tests on 61 crystals, our DFT code and VASP agreed within 0.05 eV on a centre and 1 point on a share nine times in ten, but another choice of orbitals often changes a share by 10 to 60% of itself, and typically moves a centre by 0.1 eV, or by 0.3 for an early metal's d and 0.7 for a metal's p."}, "notes": ["Our DFT code projects the states on free atoms' orbitals, made orthogonal by Löwdin's method, and our own script averages over energy, so counts and shares are approximate.", "A shell's centre is the mean energy of the middle 80% of its filled states, over all its element's atoms, and its marks are the means around their 10% and 90% points. Its count includes its share of the bonds, so a formally empty shell has one too.", "In our tests against measurement (in arXiv:1505.05245 and arXiv:2007.11150), r²SCAN put the d states of Zn and Cd 1.6 to 3.2 eV too high.", "Energies are from the Fermi level, and states are counted down to −12 eV, or −17 for La 5d, Zn 3d, Ga 4s, Ga 4p, Ge 4s and Ge 4p. A shell may have gaps between its marks, so its centre is a mean and needn't be a level. Weight in a distant band can pull a mark far out, and the centre too.", "Densities of states are of both spins, and are converged to about 5%, except beside narrow peaks and in dips. Those at the Fermi level are averaged over about 0.1 eV, so beside a steep edge they take in its tail.", "The rest of the states lies in shells that aren't named, such as most elements' outer s, or in no orbital, as between the atoms. Most metals' empty p shells aren't projected on, so their neighbours' counts and shares take in part of that weight.", "The d shell of La is wide enough to take in part of the neighbours' states, so its weight in the filled states and at the Fermi level can be too high.", "The f shell of La is empty in the free atom, so its count is mixed in from other states, and its weight in the filled states and at the Fermi level depends much on the projection."], "caution": "The crystal's structure or ground state is in some doubt; see the notes after the results.", "values": {"filled_shells": {"La 5d": {"electrons_per_atom": 2.4, "centre_eV": -2.76, "lower_mark_eV": -7.8, "upper_mark_eV": -0.6}, "La 4f": {"electrons_per_atom": 0.2, "centre_eV": -1.68, "lower_mark_eV": -5.4, "upper_mark_eV": -0.2}, "Zn 3d": {"electrons_per_atom": 9.9, "centre_eV": -7.87, "lower_mark_eV": -8.3, "upper_mark_eV": -7.4}, "Ga 4s": {"electrons_per_atom": 1.3, "centre_eV": -6.83, "lower_mark_eV": -10.4, "upper_mark_eV": -2.3}, "Ga 4p": {"electrons_per_atom": 2.5, "centre_eV": -3.66, "lower_mark_eV": -8.6, "upper_mark_eV": -1.0}, "Ge 4s": {"electrons_per_atom": 1.4, "centre_eV": -9.09, "lower_mark_eV": -10.8, "upper_mark_eV": -4.2}, "Ge 4p": {"electrons_per_atom": 3.2, "centre_eV": -3.36, "lower_mark_eV": -7.0, "upper_mark_eV": -1.2}}, "states_at_the_fermi_level_per_eV_per_atom": 0.22, "mean_states_per_eV_per_atom_in_ranges_from_the_fermi_level": {"−1.5 to 0 eV": 0.31, "−0.3 to 0 eV": 0.26, "0 to 0.3 eV": 0.21, "0 to 1.5 eV": 0.51}, "shares_at_the_fermi_level_percent": {"La 5d": 29, "Ge 4p": 18, "Ga 4p": 16, "La 4f": 10, "Ga 4s": 5, "Ge 4s": 2, "Zn 3d": 1, "the rest": 20}, "states_at_the_fermi_level_per_eV_per_atom_of_its_element": {"La 5d": 0.32, "La 4f": 0.1, "Zn 3d": 0.006, "Ga 4s": 0.056, "Ga 4p": 0.17, "Ge 4s": 0.019, "Ge 4p": 0.19}}, "structure": {"cell": {"a": 4.318, "b": 4.334, "c": 10.469}, "sites": [["La", "2a", 0, 0, 0], ["Zn", "2a", 0, 0, 0.371], ["Zn", "2b", 0, 0.5, 0.2505], ["Ga", "2b", 0, 0.5, 0.7503], ["Ge", "2a", 0, 0, 0.6055]], "relaxed_in": "r²SCAN", "starting_structure": "a calculated one from the Alexandria database"}, "ground_state": {"method": "r²SCAN", "program": "our DFT code", "energy_above_hull_meV_per_atom": 48, "magnetic_order": "none"}, "notes_on_the_results": {"notes": ["Within 1.5 eV of the Fermi level the density of states, per eV and atom and averaged over about 0.1 eV, is highest (1.04) at the upper end of that range. Within 1.5 eV of the Fermi level it is lowest (0.18) at +0.10 eV.", "The remaining notes are on the crystal's structure and ground state.", "The crystal lies 48 meV per atom above another structure of this formula, one built by analogy with a form of LaCu₂GaGe, in space group P4/nmm."]}, "run_times": {"this_property": ["Our DFT code, r²SCAN single point with density of states (5 atoms, 9×9×9 k-mesh, 17×17×17 k-mesh for the density of states): 29 s on 16 vCPUs (AMD EPYC)."]}}